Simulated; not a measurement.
{"formula": "ZrOS", "space_group": "P2_13", "property": "point defect", "of": {"defect": "interstitial O"}, "method": {"name": "HSE06 supercell at one k-point, with the atoms held where r²SCAN left them after a search in PBEsol, and corrected for its size", "program": "VASP 6.6.1, with our DFT code for the band gap and the permittivities, and pydefect 0.10.1 for the correction", "known_error": "This sort of defect wasn't checked systematically, but donors' levels deeper than 0.1 eV were 0.3 eV from measured ones on average, and anion vacancies' 0.5 eV."}, "notes": ["VASP then ran HSE06 on six of the defect's structures and on the perfect cell, with the atoms held. Those are the states that were stable in r²SCAN or might become so, and the hybrid hasn't tested any other charge. The valence-band top is the perfect cell's highest level, moved by r²SCAN's step from its k-point to the true top, and the gap of 3.5 eV is HSE06's by our DFT code.", "Only its likeliest places were calculated, so a lower one may have been missed. Only the nearest neighbours are listed, so longer bonds may be left out.", "The remaining notes are on the crystal's structure and ground state.", "The gap in r²SCAN is typically 20 to 30% too narrow, by our tests."], "caution": "Some of these results are doubtful; see the notes after them.", "values": {"host_band_gap_eV": 3.54, "stable_charges": [2, 0, -2], "further_charges_may_be_stable": true, "transition_levels": [{"charges": "+2/0", "above_valence_band_eV": 0.56, "below_conduction_band_eV": 2.98}, {"charges": "0/-2", "above_valence_band_eV": 2.91, "below_conduction_band_eV": 0.63}]}, "structure": {"cell": {"a": 5.723}, "sites": [["Zr", "4a", 0.3213, 0.3213, 0.3213], ["O", "4a", 0.905, 0.905, 0.905], ["S", "4a", 0.5821, 0.5821, 0.5821]], "relaxed_in": "r²SCAN", "starting_structure": "a measured one from the Crystallography Open Database"}, "ground_state": {"method": "r²SCAN", "program": "our DFT code", "energy_above_hull_meV_per_atom": 0, "magnetic_order": "none"}, "notes_on_the_results": {"notes": ["Charges from +2 to −2 were calculated, in a supercell of 48 atoms whose images lie 9.9 Å apart. There, at one mean-value k-point, away from Γ, VASP relaxed 16 defect structures with PBEsol, and then, with r²SCAN, the best at each charge that the defect held. A relaxation stops, often at its first step in the second functional, once it is predicted to gain under 4 meV more in the first or 8 meV in the second, and that gain is counted. One that runs out of steps may have up to 50 meV left. The size correction (after Kumagai and Oba) uses a static permittivity of 16.9.", "As the Fermi level rises through the gap, the defect's charge goes from +2 to 0, then −2. (+2/0) lies 0.56 eV above the valence-band top and 2.98 eV below the conduction-band bottom. It takes more than one electron at once, but there the charge +1 lies 0.10 eV higher, so near that a negative U isn't shown. (0/−2) lies 2.91 eV above the valence-band top and 0.63 eV below the conduction-band bottom. It takes more than one electron at once (negative U), and there the charge −1 lies 0.43 eV higher.", "Counting from the valence-band top, the study from r²SCAN's energies, in the same gap, has (+2/+1) at 0.37 eV; (+1/0) at 0.57 eV; (0/−2) at 2.75 eV.", "At a charge of −2, it has 3 Zr at 2.21 Å, 1 O at 2.20 Å and 3 S at 2.60 Å, and one O atom has moved 1.1 Å away from it. At a charge of 0, it has 1 S at 1.64 Å. At a charge of +2, it has 1 S at 1.70 Å, and one O atom has moved 1.4 Å away from it.", "At a charge of +1, HSE06 leaves a force of 1.2 eV/Å, net of any in the perfect cell, on an atom of a localised state that misses being stable by 0.10 eV, so that state might gain up to some tenths of an eV by relaxing.", "HSE06 often makes so wide a gap too narrow, by a few tenths of an eV or, in the widest, by over 2 eV, so levels may lie further from one edge or both than is given, and one just inside the true gap may be missed.", "The remaining notes are on the crystal's structure and ground state.", "An estimate puts this formula's other structure higher. It rests on a stored DFT result in our DFT code's r²SCAN+rVV10, shifted by a fit to the scale of our DFT code's r²SCAN. Only the shift depends on a structure that a learned potential relaxed."]}, "run_times": {"this_property": ["Our DFT code, r²SCAN single point (12 atoms, 54 k-points): 7 s on 4 vCPUs (AMD EPYC).", "Our DFT code, HSE06 single point with band energies (12 atoms, 54 k-points, bands at 3 k-points): 35 s on 16 vCPUs (AMD EPYC).", "Our DFT code, r²SCAN single point with band energies (12 atoms, 5×5×5 k-mesh, bands at 4 k-points): 8 s on 4 vCPUs (AMD EPYC).", "Our DFT code, r²SCAN DFPT Γ-point phonons, permittivity and Born charges with their ground state (12 atoms, 54 k-points, further k-points of its own for the field's response): 15 s on 16 vCPUs (AMD EPYC).", "pydefect, finite-size charge corrections, 27 runs: 2 to 3 s each on 4 vCPUs (Intel Xeon), summing to 55 s.", "Its runs, timed or not, include those on the perfect crystal, and the semilocal search for the defect's structures."]}}